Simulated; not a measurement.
{"formula": "CdZnO2", "space_group": "Pmn2_1", "property": "piezoelectric response", "method": {"name": "r²SCAN, from the Berry phases and stresses of strained cells, the Born charges and the vibrations at Γ, at 0 K", "program": "dft", "known_error": "In our tests of r²SCAN on three crystals like wurtzite, d₃₃ was 2 to 20% from the measured one, and a soft crystal's coefficients, or those whose electrons' and atoms' parts largely cancel, can be much further off."}, "notes": ["The coefficients are the independent ones of one domain, in Voigt's notation, with x along a and y in the plane of a and b. e is for a held strain, and d for a free crystal. Both change sign in the inverted crystal.", "The remaining notes are on the crystal's structure and ground state.", "The gap of an oxide of Zn, Cd, In or tetravalent Sn in r²SCAN is often half the real one."], "caution": "The crystal's structure or ground state is in some doubt; see the notes after the results.", "structure": {"cell": {"a": 3.366, "b": 6.925, "c": 4.734}, "sites": [["Cd", "2a", 0, 0.1399, 0], ["Zn", "2a", 0, 0.6143, 0.0076], ["O", "2a", 0, 0.3991, 0.7321], ["O", "2a", 0, 0.8571, 0.7968]], "relaxed_in": "r²SCAN", "starting_structure": "a calculated one from the Alexandria database"}, "values": {"largest_longitudinal_e_C_per_m2": 1.14, "largest_longitudinal_d_pC_per_N": 14.6, "largest_shear_d_pC_per_N": 24.9, "size_of_hydrostatic_d_pC_per_N": 2.3, "largest_longitudinal_g_mV_m_per_N": 116, "largest_thickness_coupling_k2_percent": 6.8, "largest_shear_thickness_coupling_k2_percent": 18.8, "largest_clamped_film_e31f_C_per_m2": 1.28, "largest_harvesting_figure_GPa": 14.8, "e_C_per_m2": {"e15": 0.98, "e24": -0.89, "e31": 0.88, "e32": -0.92, "e33": 0.22}, "d_pC_per_N": {"d15": 24.1, "d24": -19.4, "d31": 5.5, "d32": -14.7, "d33": 11.6}, "elastic_constants_GPa": {"C11": 166, "C12": 85.2, "C13": 106, "C22": 194, "C23": 127, "C33": 130, "C44": 46.0, "C55": 40.6, "C66": 13.1}}, "ground_state": {"method": "r²SCAN", "program": "dft", "energy_above_hull_meV_per_atom": 66, "magnetic_order": "none"}, "notes_on_the_results": {"notes": ["The longitudinal e is largest in size along (x, y, z) = (0.80, 0.00, 0.60), at +1.14 C/m². Of that, −0.78 comes from the electrons with the atoms held, and +1.92 from the atoms' shifts, to which the vibration at 341 cm⁻¹ (87% O, by kinetic energy) gives +1.10.", "A plate's most nearly longitudinal thickness vibration has a coupling k² of up to 6.8%, with the plate's normal along (x, y, z) = (0.79, 0.00, 0.61). Along it, the static permittivity with the cell held is 11.7, and the stiffness against stretching is 171 GPa. A shear thickness vibration's k² is up to 18.8%, with the normal along a. Its motion is along (x, y, z) = (0.00, 0.00, 1.00), with an e of 0.98 C/m² in size and a stiffness at zero field of 40.6 GPa. The static permittivity along that normal is 11.5.", "In a film that its substrate holds in the plane, the transverse coefficient e₃₁,f, which is the charge on its faces for a stretch in the plane, is up to 1.28 C/m² in size, with the film's normal along (x, y, z) = (0.83, 0.00, 0.56). With that normal, e₃₁,f is −1.28 C/m² for a stretch along (x, y, z) = (0.00, 1.00, 0.00), against −1.01 for one across that. Of the −1.28, +0.88 comes from the electrons with the atoms held, and −2.16 from the atoms' shifts. The harvesting figure e₃₁,f²/ε is up to 14.8 GPa, with the normal along (x, y, z) = (0.82, 0.00, 0.57), where the film's relative permittivity is 12.6.", "In size, the largest longitudinal d is 14.6 pC/N, along (x, y, z) = (0.67, 0.00, 0.74). The largest voltage coefficient g of a plate with electrodes on its faces, which is d over the free crystal's permittivity, both along its normal, is 116 mV m/N, along (x, y, z) = (0.67, 0.00, 0.74). The largest shear coefficient of any cut is 24.9 pC/N in size, with the field along (x, y, z) = (0.29, 0.52, 0.80), and the shear in a plane that contains the field. The hydrostatic coefficient, which is the polarisation that an equal pressure on all sides gives, is 2.3 pC/N in size. For a field along the polar axis, in whichever sense gives the larger result, the least of the three principal strain coefficients is −11.6 pC/N.", "The remaining notes are on the crystal's structure and ground state.", "Another structure of this formula, one from Alexandria in space group Pna2_1, lies 25 meV per atom below the crystal."]}, "run_times": {"this_property": ["r²SCAN DFPT Γ-point phonons, permittivity and Born charges with their ground state (8 atoms, 336 k-points, further k-points of its own for the field's response): 91 s on 16 vCPUs (Intel Xeon).", "r²SCAN single point with Berry-phase polarisation (8 atoms, 980 k-points): 34 s on 4 vCPUs (Intel Xeon).", "r²SCAN single point with Berry-phase polarisation, 6 runs (8 atoms, 980 k-points): 13 to 16 s each on 16 vCPUs (AMD EPYC), summing to 83 s.", "Together these used 49 vCPU-minutes."]}}